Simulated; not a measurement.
{"title": "Mg(C₅H₅)₂(g) + NH₂* → NH(MgC₅H₅)* + C₅H₆(g), at a surface Ga atom on Al₀.₂₅Ga₀.₇₅N(10-10)", "sort": "exchange with a surface group", "process": "epitaxy on Al₀.₂₅Ga₀.₇₅N from the vapour, or its doping, pretreatment or contamination", "equation": "Mg(C₅H₅)₂(g) + NH₂* → NH(MgC₅H₅)* + C₅H₆(g)", "surface": "Al₀.₂₅Ga₀.₇₅N(10-10): the unreconstructed m-plane. It is clean but for the reacting site. The site is two bonded surface atoms (Ga and N), of which the first bears NH₂ and the second H. The step takes place at the first of those two atoms. In the equation, * marks a group on the surface.", "molecules": ["magnesocene"], "series": [{"series": "exchange with a surface group, as the reaction changes (crystal: Al₀.₂₅Ga₀.₇₅N; face: (10-10); cover of the other sites: none; other atom's group: H; at a surface Ga atom)", "what_changes": "the reaction", "here": "Mg(C₅H₅)₂(g) + NH₂* → NH(MgC₅H₅)* + C₅H₆(g)"}, {"series": "exchange with a surface group, as the crystal changes (reaction: Mg(C₅H₅)₂(g) + NH₂* → NH(MgC₅H₅)* + C₅H₆(g); face: (10-10); cover of the other sites: none; other atom's group: H)", "what_changes": "the crystal", "here": "Al₀.₂₅Ga₀.₇₅N, at a surface Ga atom"}], "method": {"slab": "The slab has 6 atomic layers, and was built at the weighted mean of the r²SCAN+rVV10 lattice constants of GaN and AlN. Its atoms are in one fixed random arrangement, apart from the site's, and other arrangements would give other values. Its lowest two layers are held, as is the underside's ending of H. The top's reconstruction and cover were chosen, and weren't tested against others. For this record DFT relaxed all but the 48 held atoms of the slab's 116 (Al₁₁Ga₃₇N₄₉H₁₉), in a periodic cell of 12.63 by 10.25 Å at 90° (1.29 nm²) that is 27.5 Å high.", "dft": "Plane-wave PAW DFT in our DFT code, with a cutoff of 510 eV (around which the plane waves fade out), a 2×2 mesh of k-points shifted from Γ by 0.5 and 0.5 of a step, Gaussian smearing of 0.02 eV and a dipole correction. Each gas is one molecule in a box, at the same cutoff. Structures were converged on r²SCAN+rVV10's own forces, to 0.03 eV/Å unless a doubt says otherwise, by our optimiser, in which a learned potential only chooses the next point. Each energy is then a single point with a search for lower electronic states, magnetic ones included. The values in HSE06-D3(BJ), rev-vdW-DF2, RPBE and ωB97M-V are such single points on r²SCAN+rVV10's structures, and not those methods' own minima or saddles. RPBE has no dispersion term, so can put a state that dispersion binds, as it does a large adsorbed molecule, far too high.", "search": "Paths were searched with the potential PET-MAD (PET-MAD-S 1.6, learned from r²SCAN without spin), with D3(BJ) added. From 2 choices of reacting atoms it relaxed 112 poses with the bonds half made, tried to climb from 17 of them to saddles, and drove the bonds from 10 other starts, and found 18 paths, repeats included. 2 of the lowest paths were then tried in DFT. The record gives one that runs downhill from the gas if there is one, and otherwise the lowest, preferring those without side reactions. Each saddle has a negative curvature in DFT, and was followed down on both sides. A lower path, or another reaction altogether, may exist. Any barrier between the gas and the path's start wasn't searched for in DFT.", "zero_point_terms": "They are harmonic, from the vibrations of 15 atoms at and around the reacting bonds, with all the others held. Each is for r²SCAN+rVV10's own states, and needn't suit a method whose value is between others. None is given for a value whose free molecule isn't wholly among those atoms.", "warnings": "The optimiser's points go through the program's interface for dynamics, which can warn of a trajectory's energy whenever the search jumps to an unrelated structure. A real change of electronic state at a given structure shows against its single point, and is then listed as a doubt."}, "known_errors": ["This sort of step hasn't been checked against measurements. Where 17 of our saddles' energies from the gas were set against experiments, mostly for small molecules on silicon and metals, r²SCAN+rVV10 was off by 0.38 eV on average (70% of their mean size), and too low in 16. On the same structures the error was 0.30 eV (55%) in rev-vdW-DF2, 0.28 eV (51%) in RPBE.", "In 94 random steps of this kind, a second search with two to four times the tries found a path more than 0.1 eV lower, or one with no barrier, in 6, where barriers averaged 1.0 eV. Six slower ones hadn't ended, and neither search can find a mechanism that wasn't among its routes.", "On our structures, mostly of non-metals, VASP's single points repeated 133 of r²SCAN+rVV10's barriers to 0.008 eV on average (1% of their mean size), and 159 reaction energies to 0.012 eV (1%). A finer k-mesh moved such values by under 0.01 eV on average (under 1%), and by 0.17 eV at most.", "Energies are electronic ones, extrapolated to no smearing, with no zero-point, thermal or entropy terms and no spin–orbit coupling. They hold for this slab and coverage, and the slab's size wasn't varied for this case."], "doubts": ["Some of these results are doubtful; see the notes after them."], "reacting_bonds": {"site_and_mechanism": "the two bonds swap partners", "bonds_to_form": ["Mg117–N114", "C118–H115"], "bonds_to_break": ["Mg117–C118", "N114–H115"], "bonds_free_to_break_or_stay": ["Mg117–C119", "Mg117–C120", "Mg117–C121", "Mg117–C122"]}, "outcome": "One saddle was found on the path. The path's largest rise is from the path's start to the products apart.", "values": [{"quantity": "barrier, for a later part of the step", "definition": "The energy of the saddle less that of the path's start.", "eV": {"r²SCAN+rVV10": 1.71, "HSE06-D3(BJ)": 1.75, "rev-vdW-DF2": 1.56, "RPBE": 1.59, "ωB97M-V": 1.85}, "agreement": "The slab's 4 methods with dispersion span 0.29 eV, or 17% of r²SCAN+rVV10's value.", "zero_point_term_to_add_eV": {"r²SCAN+rVV10": -0.12}}, {"quantity": "saddle's energy from the gas, for a later part of the step", "definition": "The energy of the saddle less that of the reactants apart. It's negative where the saddle lies below the gas's level.", "eV": {"r²SCAN+rVV10": -1.61, "HSE06-D3(BJ)": -1.95, "rev-vdW-DF2": -1.47, "RPBE": 0.32, "ωB97M-V": -1.66}, "agreement": "The slab's 4 methods with dispersion agree on the sign, and span 0.48 eV, or 30% of r²SCAN+rVV10's value. RPBE, without dispersion, has the opposite sign to r²SCAN+rVV10."}, {"quantity": "reverse barrier, for a part of the step", "definition": "The energy of the saddle less that of the path's end.", "eV": {"r²SCAN+rVV10": 0.57, "HSE06-D3(BJ)": 0.64, "rev-vdW-DF2": 0.63, "RPBE": 0.87, "ωB97M-V": 0.78}, "agreement": "The slab's 4 methods with dispersion span 0.21 eV, or 37% of r²SCAN+rVV10's value.", "zero_point_term_to_add_eV": {"r²SCAN+rVV10": -0.08}}, {"quantity": "largest rise", "definition": "Each method's own largest rise from one state to a later one, between the reactants and the products, among the states that it calculated. In r²SCAN+rVV10 it's from the path's start to the products apart.", "eV": {"r²SCAN+rVV10": 1.76, "HSE06-D3(BJ)": 1.84, "rev-vdW-DF2": 1.56, "RPBE": 1.59, "ωB97M-V": 1.85}, "agreement": "The slab's 4 methods with dispersion span 0.29 eV, or 16% of r²SCAN+rVV10's value.", "zero_point_term_to_add_eV": {"r²SCAN+rVV10": -0.07}}, {"quantity": "reaction energy"}, {"quantity": "reaction energy before anything leaves"}, {"quantity": "desorption energy of what leaves", "definition": "The energy of the products apart less that of the path's end. It includes the surface's relaxation afterwards, and no barrier to it was searched for.", "eV": {"r²SCAN+rVV10": 0.63, "HSE06-D3(BJ)": 0.73, "rev-vdW-DF2": 0.51, "RPBE": -0.24, "ωB97M-V": 0.71}, "agreement": "The slab's 4 methods with dispersion agree on the sign, and span 0.22 eV, or 35% of r²SCAN+rVV10's value. RPBE, without dispersion, has the opposite sign to r²SCAN+rVV10.", "zero_point_term_to_add_eV": {"r²SCAN+rVV10": -0.03}}], "rate_constants": {"about": "log₁₀ of rates in s⁻¹ over one saddle at one site, by harmonic transition-state theory. Each takes its method's energies, and r²SCAN+rVV10's quantum vibrations of the atoms that the zero-point terms cover, with those under 50 cm⁻¹ raised to that. The spread is that of the methods with dispersion. It isn't the whole error, since tunnelling, other paths, anharmonic motion and the other atoms' entropy are left out. None is given where a barrier is too low for the theory, or from a molecule that the method binds by under 3kT. They haven't been checked against measurements, and aren't rates of growth or etching.", "tables": [{"of": "From the path's start over the saddle. The molecule can desorb instead, so this doesn't rank gases by how readily they react. That saddle is only a later part's, and an earlier one may lie higher.", "rates": [{"celsius": 700, "log10_per_second": {"r²SCAN+rVV10": 4.9, "HSE06-D3(BJ)": 4.7, "rev-vdW-DF2": 5.7, "RPBE": 5.5, "ωB97M-V": 4.2}, "spread_in_decades": 1.5}, {"celsius": 900, "log10_per_second": {"r²SCAN+rVV10": 6.3, "HSE06-D3(BJ)": 6.2, "rev-vdW-DF2": 7.0, "RPBE": 6.8, "ωB97M-V": 5.7}, "spread_in_decades": 1.3}, {"celsius": 1100, "log10_per_second": {"r²SCAN+rVV10": 7.3, "HSE06-D3(BJ)": 7.2, "rev-vdW-DF2": 7.9, "RPBE": 7.8, "ωB97M-V": 6.8}, "spread_in_decades": 1.1}]}, {"of": "Backwards from the path's end over the saddle. The molecule can desorb instead, so this doesn't rank gases by how readily they react. That saddle is only a later part's, and an earlier one may lie higher.", "rates": [{"celsius": 700, "log10_per_second": {"r²SCAN+rVV10": 9.6, "HSE06-D3(BJ)": 9.3, "rev-vdW-DF2": 9.4, "RPBE": null, "ωB97M-V": 8.6}, "spread_in_decades": 1.0}, {"celsius": 900, "log10_per_second": {"r²SCAN+rVV10": 10.1, "HSE06-D3(BJ)": 9.8, "rev-vdW-DF2": 9.9, "RPBE": null, "ωB97M-V": 9.2}, "spread_in_decades": 0.9}, {"celsius": 1100, "log10_per_second": {"r²SCAN+rVV10": 10.4, "HSE06-D3(BJ)": 10.2, "rev-vdW-DF2": 10.2, "RPBE": null, "ωB97M-V": 9.7}, "spread_in_decades": 0.7}]}]}, "states": {"about": "All of these are r²SCAN+rVV10's, unless a key names another method. An atom's number is its place in the cell, and a bonded neighbour is any atom within about 1.3 times the sum of the covalent radii, which at a saddle can be a mere contact. Energies count from the surface before the step, with any arriving gas far away. An imaginary wavenumber is from DFT's curvature along a direction that the optimiser's model gave, so its size is a lower limit. Stiff vibrations are the harmonic ones above 1300 cm⁻¹, of the atoms around the reacting bonds alone. A slab's gap and edges are those of the whole thin slab at its k-points, surface states and underside included, so they aren't the material's own. Those points omit Γ, so they can overstate even the slab's gap, and serve only to compare states. Where a molecule has no bound empty level, its LUMO is a state of its box. The dipole is the whole cell's, and is positive where its positive end is on top.", "in_order": [{"state": "the surface before the step", "is": "a minimum", "lengths_Å": {"N114–H115": 1.02}, "stiff_vibrations_per_cm": [1561, 3436, 3541], "bonded_neighbours_Å": {"N114": "H116 1.02, H115 1.02, Ga2 2.03, Ga1 2.13", "H115": "N114 1.02"}, "bader_charges_e": {"N114": -1.27, "H115": 0.39}, "gap_eV": {"r²SCAN+rVV10": 2.65, "HSE06-D3(BJ)": 3.47}, "band_edges_from_the_vacuum_eV": {"r²SCAN+rVV10": {"highest_filled": -5.22, "lowest_empty": -2.57}, "HSE06-D3(BJ)": {"highest_filled": -5.67, "lowest_empty": -2.2}}, "dipole_e_Å": 0.71}, {"state": "the arriving gas", "is": "a molecule of MgC₁₀H₁₀", "lengths_Å": {"Mg117–C118": 2.32, "Mg117–C119": 2.32, "Mg117–C120": 2.32, "Mg117–C121": 2.32, "Mg117–C122": 2.32}, "bonded_neighbours_Å": {"Mg117": "10 C at 2.32 to 2.32", "C118": "H123 1.08, C122 1.42, C119 1.42, Mg117 2.32", "C119": "H124 1.08, C120 1.42, C118 1.42, Mg117 2.32", "C120": "H125 1.08, C119 1.42, C121 1.42, Mg117 2.32", "C121": "H126 1.08, C122 1.42, C120 1.42, Mg117 2.32", "C122": "H127 1.08, C118 1.42, C121 1.42, Mg117 2.32"}, "bader_charges_e": {"Mg117": 1.71, "C118": -0.2, "C119": -0.2, "C120": -0.2, "C121": -0.2, "C122": -0.2}, "homo_lumo_gap_eV": {"r²SCAN+rVV10": 5.24, "HSE06-D3(BJ)": 5.37}}, {"state": "the path's start", "is": "a minimum", "energy_eV": -3.32, "lengths_Å": {"Mg117–N114": 2.14, "C118–H115": 2.47, "Mg117–C118": 3.81, "N114–H115": 1.02, "Mg117–C119": 3.62, "Mg117–C120": 2.87, "Mg117–C121": 2.58, "Mg117–C122": 3.22}, "bonded_neighbours_Å": {"N114": "H116 1.02, H115 1.02, Ga2 1.93, Mg117 2.14", "H115": "N114 1.02", "Mg117": "N114 2.14, N14 2.17, N13 2.32, C129 2.44, C130 2.58, C121 2.58", "C118": "H123 1.08, C119 1.37, C122 1.46", "C119": "H124 1.08, C118 1.37, C120 1.44", "C120": "H125 1.08, C121 1.38, C119 1.44", "C121": "H126 1.08, C120 1.38, C122 1.47, Mg117 2.58", "C122": "H127 1.10, C118 1.46, C121 1.47, Ga1 2.12"}, "bader_charges_e": {"N114": -1.39, "H115": 0.38, "Mg117": 1.72, "C118": -0.06, "C119": -0.07, "C120": -0.1, "C121": -0.19, "C122": -0.31, "sum over the atoms from the gas": 0.51}, "gap_eV": {"r²SCAN+rVV10": 2.68, "HSE06-D3(BJ)": 3.52}, "dipole_e_Å": 0.73, "other_bonds_since_the_reactants": "Ga1–C122, Ga10–C132, N13–Mg117 and N14–Mg117 formed, and Ga1–N114, Mg117–C128, Mg117–C131 and Mg117–C132 parted"}, {"state": "the saddle", "is": "a saddle", "energy_eV": -1.61, "lengths_Å": {"Mg117–N114": 2.02, "C118–H115": 1.2, "Mg117–C118": 3.71, "N114–H115": 1.72, "Mg117–C119": 3.33, "Mg117–C120": 3.16, "Mg117–C121": 3.57, "Mg117–C122": 3.91}, "angles_deg": {"C118–Mg117–N114": 50, "H115–N114–Mg117": 104, "C119–Mg117–N114": 67, "C120–Mg117–N114": 88, "C121–Mg117–N114": 84, "C122–Mg117–N114": 63, "Mg117–C118–H115": 44, "N114–H115–C118": 160}, "imaginary_wavenumber_per_cm": 264, "bonded_neighbours_Å": {"N114": "H116 1.02, Ga2 1.86, Mg117 2.02", "H115": "C118 1.20", "Mg117": "N114 2.02, N14 2.12, N13 2.36, C129 2.38", "C118": "H123 1.09, H115 1.20, C119 1.46, C122 1.47", "C119": "H124 1.08, C120 1.37, C118 1.46", "C120": "H125 1.08, C119 1.37, C121 1.44", "C121": "H126 1.09, C122 1.38, C120 1.44", "C122": "H127 1.08, C121 1.38, C118 1.47"}, "bader_charges_e": {"N114": -1.56, "H115": 0.25, "Mg117": 1.71, "C118": -0.11, "C119": -0.06, "C120": -0.09, "C121": -0.07, "C122": -0.17}, "gap_eV": {"r²SCAN+rVV10": 2.54, "HSE06-D3(BJ)": 3.34}, "dipole_e_Å": 0.77, "other_bonds_since_the_reactants": "Ga10–C132, N13–Mg117 and N14–Mg117 formed, and Ga1–N114, Mg117–C130, Mg117–C131 and Mg117–C132 parted"}, {"state": "the path's end", "is": "a minimum", "energy_eV": -2.19, "lengths_Å": {"Mg117–N114": 2.06, "C118–H115": 1.1, "Mg117–C118": 4.48, "N114–H115": 2.97, "Mg117–C119": 3.73, "Mg117–C120": 3.45, "Mg117–C121": 4.05, "Mg117–C122": 4.6}, "bonded_neighbours_Å": {"N114": "H116 1.02, Ga2 1.98, Ga1 2.08, Mg117 2.06", "H115": "C118 1.10", "Mg117": "N114 2.06, N13 2.15, N14 2.16, C129 2.36", "C118": "H115 1.10, H123 1.10, C122 1.49, C119 1.50", "C119": "H124 1.08, C120 1.35, C118 1.50", "C120": "H125 1.08, C119 1.35, C121 1.46", "C121": "H126 1.09, C122 1.35, C120 1.46", "C122": "H127 1.08, C121 1.35, C118 1.49"}, "bader_charges_e": {"N114": -1.56, "H115": 0.04, "Mg117": 1.7, "C118": 0.01, "C119": -0.06, "C120": -0.06, "C121": -0.07, "C122": -0.08}, "gap_eV": {"r²SCAN+rVV10": 2.69, "HSE06-D3(BJ)": 3.54}, "dipole_e_Å": 1.0, "other_bonds_since_the_reactants": "Ga10–C132, N13–Mg117 and N14–Mg117 formed, and Mg117–C130, Mg117–C131 and Mg117–C132 parted"}, {"state": "the surface after the step", "is": "a minimum", "lengths_Å": {"Mg117–N114": 2.06}, "stiff_vibrations_per_cm": [3474], "bonded_neighbours_Å": {"N114": "H116 1.02, Ga2 2.00, Ga1 2.07, Mg117 2.06", "Mg117": "N114 2.06, N14 2.13, N13 2.15, C129 2.35"}, "bader_charges_e": {"N114": -1.57, "Mg117": 1.7}, "gap_eV": {"r²SCAN+rVV10": 2.66, "HSE06-D3(BJ)": 3.5}, "band_edges_from_the_vacuum_eV": {"r²SCAN+rVV10": {"highest_filled": -4.88, "lowest_empty": -2.22}, "HSE06-D3(BJ)": {"highest_filled": -5.36, "lowest_empty": -1.87}}, "dipole_e_Å": 0.91, "other_bonds_since_the_reactants": "Ga10–C132, N13–Mg117 and N14–Mg117 formed, and Mg117–C130, Mg117–C131 and Mg117–C132 parted"}, {"state": "the leaving gas", "is": "a molecule of C₅H₆", "lengths_Å": {"C118–H115": 1.1}, "bonded_neighbours_Å": {"H115": "C118 1.10", "C118": "H123 1.10, H115 1.10, C122 1.50, C119 1.50", "C119": "H124 1.08, C120 1.35, C118 1.50", "C120": "H125 1.08, C119 1.35, C121 1.46", "C121": "H126 1.08, C122 1.35, C120 1.46", "C122": "H127 1.08, C121 1.35, C118 1.50"}, "bader_charges_e": {"H115": 0.03, "C118": 0.02, "C119": -0.05, "C120": -0.04, "C121": -0.04, "C122": -0.05}, "homo_lumo_gap_eV": {"r²SCAN+rVV10": 4.15, "HSE06-D3(BJ)": 5.0}}]}, "structures": {"about": "Positions in Å of the reacting groups and the atoms that hold them, with the vacuum along +z. The slab is periodic in its plane, so two bonded atoms may be printed a cell apart. The minima and saddles are r²SCAN+rVV10's.", "the path's start": "Ga1 1.59 2.65 13.95; Ga2 4.71 2.49 13.87; Ga10 4.77 -2.49 13.87; N13 1.71 -0.61 13.95; N14 4.69 -0.61 13.86; N114 4.52 1.75 15.64; H115 4.16 2.42 16.32; H116 5.43 1.44 15.98; Mg117 3.36 -0.05 15.48; C118 1.88 3.16 16.88; C119 2.42 2.45 17.92; C120 2.05 1.07 17.77; C121 1.28 0.94 16.64; C122 1.17 2.25 15.99; H123 1.95 4.22 16.70; H124 3.03 2.85 18.72; H125 2.28 0.28 18.47; H126 0.73 0.06 16.32; H127 0.14 2.56 15.76; C128 5.41 -2.05 16.66; C129 4.33 -1.41 17.26; C130 3.14 -2.16 16.95; C131 3.50 -3.25 16.18; C132 4.92 -3.18 15.93; H133 6.44 -1.73 16.71; H134 4.39 -0.55 17.90; H135 2.14 -1.94 17.31; H136 2.83 -4.04 15.82; H137 5.55 -4.04 15.74", "the saddle": "Ga1 1.60 2.66 13.79; Ga2 4.67 2.48 13.97; Ga10 4.75 -2.52 13.86; N13 1.71 -0.59 13.99; N14 4.69 -0.64 13.83; N114 4.10 1.89 15.64; H115 2.81 2.68 16.46; H116 4.73 2.12 16.40; Mg117 3.48 -0.03 15.45; C118 1.84 2.83 17.15; C119 1.91 1.59 17.91; C120 1.05 0.68 17.35; C121 0.29 1.33 16.32; C122 0.72 2.64 16.22; H123 1.97 3.79 17.64; H124 2.63 1.39 18.69; H125 0.93 -0.36 17.64; H126 -0.49 0.84 15.75; H127 0.21 3.45 15.72; C128 4.89 -2.03 16.71; C129 3.65 -1.63 17.20; C130 2.68 -2.61 16.79; C131 3.32 -3.59 16.07; C132 4.72 -3.22 15.92; H133 5.83 -1.52 16.87; H134 3.48 -0.81 17.88; H135 1.63 -2.60 17.05; H136 2.85 -4.48 15.66; H137 5.52 -3.94 15.83", "the path's end": "Ga1 1.80 2.61 13.95; Ga2 4.56 2.48 13.87; Ga10 4.73 -2.48 13.87; N13 1.70 -0.61 13.95; N14 4.66 -0.59 13.87; N114 3.27 2.01 15.29; H115 1.75 3.64 17.26; H116 3.30 2.53 16.16; Mg117 3.21 -0.04 15.37; C118 0.94 3.04 17.69; C119 1.35 1.67 18.11; C120 0.59 0.77 17.46; C121 -0.34 1.46 16.58; C122 -0.15 2.80 16.70; H123 0.57 3.63 18.54; H124 2.11 1.47 18.85; H125 0.62 -0.31 17.58; H126 -1.06 0.94 15.95; H127 -0.68 3.59 16.18; C128 4.71 -1.94 16.74; C129 3.44 -1.55 17.17; C130 2.49 -2.55 16.74; C131 3.18 -3.53 16.06; C132 4.57 -3.15 15.97; H133 5.64 -1.43 16.93; H134 3.23 -0.72 17.84; H135 1.43 -2.54 16.94; H136 2.73 -4.43 15.63; H137 5.39 -3.86 15.90"}, "notes_on_the_results": {"doubts": ["As relaxed, the surface differs from the surface as it was built and described: it has gained 1 Ga–N bond.", "The search met a form of the surface 0.17 eV below the one that it began from, and energies count from the lower. A state that doesn't share that form may be too high by about as much.", "At the path's start Mg117–C118 parted already. No saddle was located for that, and one may lie higher.", "In the saddle the molecule comes within 2.9 Å of its periodic image, so the values are those of a crowded layer.", "The path starts where Mg117–C119, Mg117–C122, Mg117–C128, Mg117–C131 and Mg117–C132 parted already. No path up to there was converged, so a higher saddle may come first."]}, "run_times": ["relaxations with the learned potential PET-MAD and D3(BJ) (116 atoms): 69 s on 8 vCPUs (Intel Xeon).", "search for the step's paths with the learned potential PET-MAD and D3(BJ) (137 atoms): 5,318 s on 16 vCPUs (AMD EPYC).", "r²SCAN+rVV10 relaxation in our DFT code, with the learned potential PET-MAD choosing the steps, 5 runs (116 to 137 atoms): 59 to 290 s each on 16 vCPUs (AMD EPYC, Intel Xeon).", "r²SCAN+rVV10 single point in our DFT code, with a search for lower electronic states, 8 runs (116 to 137 atoms): 127 to 762 s each on 16 vCPUs (AMD EPYC, AMD EPYC 9755, Intel Xeon).", "r²SCAN+rVV10 relaxation of a molecule in our DFT code, with the learned potential PET-MAD choosing the steps, 2 runs (11 to 21 atoms): 46 to 61 s each on 8 vCPUs (AMD EPYC, Intel Xeon).", "r²SCAN+rVV10 single point of a molecule in our DFT code, with a search for lower electronic states, 2 runs (11 to 21 atoms): 45 to 60 s each on 8 vCPUs (AMD EPYC, AMD EPYC 9755).", "r²SCAN+rVV10 search for saddles and their ends in our DFT code, with the learned potential PET-MAD choosing the steps, 3 runs (137 atoms): 1,561 to 7,019 s each on 16 vCPUs (AMD EPYC).", "rev-vdW-DF2 single point of a molecule in our DFT code, with a search for lower electronic states, 2 runs (11 to 21 atoms): 21 to 35 s each on 8 vCPUs (AMD EPYC, AMD EPYC 9755).", "RPBE single point of a molecule in our DFT code, with a search for lower electronic states, 2 runs (11 to 21 atoms): 12 to 19 s each on 8 vCPUs (AMD EPYC, AMD EPYC 9755).", "HSE06-D3(BJ) single point of a molecule in our DFT code, with a search for lower electronic states (21 atoms): 11 s on one H200.", "ωB97M-V single point of a molecule in our DFT code, with a search for lower electronic states (21 atoms): 17 s on one H200.", "HSE06-D3(BJ) single point of a molecule in our DFT code, with a search for lower electronic states (11 atoms): 43 s on 8 vCPUs (AMD EPYC 9755).", "ωB97M-V single point of a molecule in our DFT code, with a search for lower electronic states (11 atoms): 293 s on 8 vCPUs (AMD EPYC 9755).", "rev-vdW-DF2 single point in our DFT code, with a search for lower electronic states (116 atoms): 104 s on 16 vCPUs (AMD EPYC).", "RPBE single point in our DFT code, with a search for lower electronic states (116 atoms): 148 s on 16 vCPUs (Intel Xeon).", "HSE06-D3(BJ) single point in our DFT code, with a search for lower electronic states (116 atoms): 23 s on one H100.", "ωB97M-V single point in our DFT code, with a search for lower electronic states (116 atoms): 64 s on one H100.", "rev-vdW-DF2 single points on 4 structures in our DFT code, with a search for lower electronic states (137 atoms): 457 s on 16 vCPUs (Intel Xeon).", "RPBE single points on 4 structures in our DFT code, with a search for lower electronic states (137 atoms): 297 s on 16 vCPUs (AMD EPYC).", "HSE06-D3(BJ) single points on 4 structures in our DFT code, with a search for lower electronic states (137 atoms): 7,476 s on 16 vCPUs (AMD EPYC 9755).", "a run of our DFT code that needed more memory (137 atoms): 8,201 s on 16 vCPUs (Intel Xeon 6975P-C).", "ωB97M-V single points on 4 structures in our DFT code, with a search for lower electronic states (137 atoms): 9,180 s on 32 vCPUs (AMD EPYC).", "r²SCAN+rVV10 force constants by finite differences in our DFT code, 5 runs (116 to 137 atoms): 432 to 4,721 s each on 16 vCPUs (AMD EPYC, Intel Xeon).", "r²SCAN+rVV10 force constants by finite differences in our DFT code, 2 runs (11 to 21 atoms): 207 to 393 s each on 8 vCPUs (AMD EPYC, AMD EPYC 9755)."]}